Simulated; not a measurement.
{"formula": "LaIrPdSn2", "space_group": "P4/nmm", "property": "orbital make-up of the electronic states", "method": {"name": "r²SCAN, with Löwdin's projections of the states", "program": "our DFT code", "known_error": "In our tests on 61 crystals, our DFT code and VASP agreed within 0.05 eV on a centre and 1 point on a share nine times in ten, but another choice of orbitals often changes a share by 10 to 60% of itself, and typically moves a centre by 0.1 eV, or by 0.3 for an early metal's d and 0.7 for a metal's p."}, "notes": ["Our DFT code projects the states on free atoms' orbitals, made orthogonal by Löwdin's method, and our own script averages over energy, so counts and shares are approximate.", "A shell's centre is the mean energy of the middle 80% of its filled states, over all its element's atoms, and its marks are the means around their 10% and 90% points. Its count includes its share of the bonds, so a formally empty shell has one too.", "Energies are from the Fermi level, and states are counted down to −12 eV, or −17 for La 5d, Sn 5s and Sn 5p. A shell may have gaps between its marks, so its centre is a mean and needn't be a level. Weight in a distant band can pull a mark far out, and the centre too.", "Densities of states are of both spins, and are converged to about 5%, except beside narrow peaks and in dips. Those at the Fermi level are averaged over about 0.1 eV, so beside a steep edge they take in its tail.", "The rest of the states lies in shells that aren't named, such as most elements' outer s, or in no orbital, as between the atoms. Most metals' empty p shells aren't projected on, so their neighbours' counts and shares take in part of that weight.", "The d shell of La is wide enough to take in part of the neighbours' states, so its weight in the filled states and at the Fermi level can be too high.", "The f shell of La is empty in the free atom, so its count is mixed in from other states, and its weight in the filled states and at the Fermi level depends much on the projection.", "These states are calculated without spin–orbit coupling, which would split Ir 5d and Sn 5p."], "caution": "The crystal's structure or ground state is in some doubt; see the notes after the results.", "values": {"filled_shells": {"La 5d": {"electrons_per_atom": 2.0, "centre_eV": -2.46, "lower_mark_eV": -6.9, "upper_mark_eV": -0.3}, "La 4f": {"electrons_per_atom": 0.2, "centre_eV": -1.83, "lower_mark_eV": -4.6, "upper_mark_eV": -0.3}, "Ir 5d": {"electrons_per_atom": 8.1, "centre_eV": -2.72, "lower_mark_eV": -4.6, "upper_mark_eV": -1.3}, "Pd 4d": {"electrons_per_atom": 9.3, "centre_eV": -3.54, "lower_mark_eV": -4.8, "upper_mark_eV": -2.1}, "Sn 5s": {"electrons_per_atom": 1.3, "centre_eV": -7.94, "lower_mark_eV": -9.8, "upper_mark_eV": -2.6}, "Sn 5p": {"electrons_per_atom": 2.7, "centre_eV": -3.28, "lower_mark_eV": -6.1, "upper_mark_eV": -0.7}}, "states_at_the_fermi_level_per_eV_per_atom": 0.45, "mean_states_per_eV_per_atom_in_ranges_from_the_fermi_level": {"−1.5 to 0 eV": 0.54, "−0.3 to 0 eV": 0.41, "0 to 0.3 eV": 0.49, "0 to 1.5 eV": 0.51}, "shares_at_the_fermi_level_percent": {"La 5d": 35, "Sn 5p": 27, "Ir 5d": 15, "Pd 4d": 8, "Sn 5s": 4, "La 4f": 4, "the rest": 7}, "states_at_the_fermi_level_per_eV_per_atom_of_its_element": {"La 5d": 0.8, "La 4f": 0.086, "Ir 5d": 0.34, "Pd 4d": 0.18, "Sn 5s": 0.046, "Sn 5p": 0.31}}, "structure": {"origin_choice": 2, "cell": {"a": 4.465, "c": 11.129}, "sites": [["La", "2c", 0.25, 0.25, 0.2395], ["Ir", "2a", 0.75, 0.25, 0], ["Pd", "2c", 0.25, 0.25, 0.6372], ["Sn", "2b", 0.75, 0.25, 0.5], ["Sn", "2c", 0.25, 0.25, 0.8721]], "relaxed_in": "r²SCAN", "starting_structure": "a calculated one from the Open Quantum Materials Database"}, "ground_state": {"method": "r²SCAN", "program": "our DFT code", "energy_above_hull_meV_per_atom": 29, "magnetic_order": "none"}, "notes_on_the_results": {"notes": ["Within 1.5 eV of the Fermi level the density of states, per eV and atom and averaged over about 0.1 eV, is highest (0.81) at the lower end of that range. Within 1.5 eV of the Fermi level it is lowest (0.37) at the upper end of that range.", "The remaining notes are on the crystal's structure and ground state.", "The crystal lies 29 meV per atom above another structure of this formula, one from OQMD in space group P2_1/m."]}, "run_times": {"this_property": ["Our DFT code, r²SCAN single point with density of states (10 atoms, 256 k-points, 1,350-point k-mesh for the density of states): 38 s on 16 vCPUs (Intel Xeon)."]}}